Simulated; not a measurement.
{"material": "amorphous Y₀.₈Pr₀.₂O₁.₅ on Si", "family": "amorphous insulators on silicon, germanium and other cubic channels", "design": {"channel": "Si", "host": "Y", "guest": "Pr", "share": 0.2, "nitrogen": 0}, "what": "one periodic stack of amorphous Y₀.₈Pr₀.₂O₁.₅ and Si(001), with two interfaces", "formula": "Pr9Y35O82Si88", "method": "A stack is periodic, with two abrupt interfaces on Si(001), and has no native oxide, interlayer, hydrogen or fixed charge. The insulator has just enough extra anions to take the electrons of the faces' cut bonds. The insulator was melted and quenched between the faces by the learned potential PET-MAD, with every mass set to 25 u, under restraints that keep the channel whole, its back bonds free of anions, the anions apart and the film unpolarised. Then r²SCAN relaxed it for up to about eight steps at one k-point, with the channel's inner planes held, and lined up the two sides by the potentials at their atoms. The insulator's edges are medians over 6 cells of the glass alone, which PET-MAD quenched and r²SCAN relaxed. They are from PBE0 with 1/ε∞ of exact exchange, in one snapshot of PET-MAD's zero-point and 300 K vibrations. The channel's edges are HSE06's at r²SCAN's lattice, with the valence edge raised as spin–orbit coupling raises r²SCAN's. The code is our DFT code, but for the channel's lattice and spin–orbit shift and the glass's ε∞, which are VASP's.", "check_against_measurements": {"summary": "This method failed its check, against internal photoemission from one group on 12 channels and photoemission from seven groups on silicon. Between channels, a change in the insulator's conduction edge over the channel's valence edge was 0.68 eV off (root mean square), where 0.5 was allowed and predicting no change gives 0.70. A change of insulator was 0.69 eV off for electrons, against 0.64, and 0.87 for holes, against 0.92. Without silica, both were about twice as far off as predicting no change. Against internal photoemission, the conduction edges of insulators other than silica lay 0.5 eV too low on silicon, on average, and 0.5 eV too high on germanium. Barriers for holes were 0.7 eV too high on average, and Al₂O₃'s and HfO₂'s on silicon 0.9 to 2.3 eV too high. Nine of the alloy channels weren't compared, SiGe among them. The channel's gap, which the barrier for electrons subtracts, is unchecked, as are the density, the permittivity and the bonds.", "properties": {}}, "known_limit": "Where our DFT code holds a lanthanide's 4f shell in the core, it uses pslibrary's PAW files with an added f projector. That projector was set by agreement with VASP, so a repeat in VASP isn't wholly independent.", "caveats": ["The potential feels no long-range field, and it sets where the ions near the interface end up, and so the interface's dipole. Melting eight pairs again in r²SCAN moved their mean barriers by up to 0.7 eV, and the standard errors leave that out.", "A stack has a gap if r²SCAN gives it over 0.3 eV at its one k-point. The others are averaged in, and the mean is unsound if they are the majority.", "The learned potential treated Pr as La. DFT has Pr with its 4f shell in the core, so the edges leave out any 4f levels.", "By our own rule, a cell is partly crystallised if its cations' strongest Bragg peak is over half a perfect crystal's. Glassy ones have 0.15 to 0.4 of it, and some lie between.", "The hybrid's gaps of these glasses can miss those of real films by about 2 eV either way. Silica's is 9.9 eV against a measured 8.9 (Afanas'ev and Stesmans, 2000)."], "against_photoemission": "This very pair wasn't compared. In the check's Y₂O₃ on Si, the insulator's conduction edge over the channel's valence edge is 0.13 eV below the median of 2 series of measurements (whose values span 0.4 eV), and the barrier for holes is 0.14 eV below the median of 2 series of measurements (whose values span 0.8 eV). This design may miss by another amount.", "this_stack": {"electron_barrier_ev": 1.036, "hole_barrier_ev": 3.279, "r2scan_gap_at_one_k_point_ev": 1.182}, "mean_of_all_stacks": {"electron_barrier_ev": 1.777, "hole_barrier_ev": 2.537, "percent_with_a_gap": 90.0}, "partly_crystallised": false, "strongest_bragg_peak_of_the_cations": 0.248, "mean_atom_of_the_channel_faces": {"bonds_to_insulator_anions": 2.0, "bonds_to_insulator_cations": 0.0, "bonds_along_the_face": 0.0, "share_with_under_four_bonds": 0.0}, "largest_force_left_ev_angstrom": 0.099, "quench_ps": 13.8, "structure_from_learned_potential": {"lattice_angstrom": [[10.88, 0.0, 0.0], [0.0, 10.88, 0.0], [0.0, 0.0, 32.494]], "sites_fractional": [["Si", 0.981, 0.9972, 0.4184], ["Si", 0.2949, 0.2565, 0.4232], ["Si", 0.9761, 0.4779, 0.4214], ["Si", 0.2661, 0.7698, 0.4199], ["Si", 0.4804, 0.9741, 0.4231], ["Si", 0.7644, 0.2743, 0.4176], ["Si", 0.4716, 0.4924, 0.4237], ["Si", 0.7786, 0.7756, 0.4147], ["Si", 0.1288, 0.3647, 0.3834], ["Si", 0.3887, 0.1217, 0.3774], ["Si", 0.1253, 0.8821, 0.3784], ["Si", 0.3706, 0.6271, 0.3778], ["Si", 0.6215, 0.3879, 0.3797], ["Si", 0.8701, 0.131, 0.3759], ["Si", 0.6239, 0.8767, 0.3784], ["Si", 0.8825, 0.6247, 0.3757], ["Si", 0.0039, 0.2511, 0.3361], ["Si", 0.2524, 0.0041, 0.3358], ["Si", 0.006, 0.7529, 0.3349], ["Si", 0.2457, 0.4964, 0.3374], ["Si", 0.5059, 0.2543, 0.3358], ["Si", 0.7472, 0.0013, 0.3352], ["Si", 0.5008, 0.7487, 0.3358], ["Si", 0.7492, 0.5037, 0.3353], ["Si", 0.125, 0.125, 0.293], ["Si", 0.375, 0.375, 0.293], ["Si", 0.125, 0.625, 0.293], ["Si", 0.375, 0.875, 0.293], ["Si", 0.625, 0.125, 0.293], ["Si", 0.875, 0.375, 0.293], ["Si", 0.625, 0.625, 0.293], ["Si", 0.875, 0.875, 0.293], ["Si", 0.0, 0.0, 0.2511], ["Si", 0.25, 0.25, 0.2511], ["Si", 0.0, 0.5, 0.2511], ["Si", 0.25, 0.75, 0.2511], ["Si", 0.5, 0.0, 0.2511], ["Si", 0.75, 0.25, 0.2511], ["Si", 0.5, 0.5, 0.2511], ["Si", 0.75, 0.75, 0.2511], ["Si", 0.125, 0.375, 0.2093], ["Si", 0.375, 0.125, 0.2093], ["Si", 0.125, 0.875, 0.2093], ["Si", 0.375, 0.625, 0.2093], ["Si", 0.625, 0.375, 0.2093], ["Si", 0.875, 0.125, 0.2093], ["Si", 0.625, 0.875, 0.2093], ["Si", 0.875, 0.625, 0.2093], ["Si", 0.0, 0.25, 0.1674], ["Si", 0.25, 0.0, 0.1674], ["Si", 0.0, 0.75, 0.1674], ["Si", 0.25, 0.5, 0.1674], ["Si", 0.5, 0.25, 0.1674], ["Si", 0.75, 0.0, 0.1674], ["Si", 0.5, 0.75, 0.1674], ["Si", 0.75, 0.5, 0.1674], ["Si", 0.125, 0.125, 0.1256], ["Si", 0.375, 0.375, 0.1256], ["Si", 0.125, 0.625, 0.1256], ["Si", 0.375, 0.875, 0.1256], ["Si", 0.625, 0.125, 0.1256], ["Si", 0.875, 0.375, 0.1256], ["Si", 0.625, 0.625, 0.1256], ["Si", 0.875, 0.875, 0.1256], ["Si", 0.9985, 0.0012, 0.0817], ["Si", 0.2512, 0.2476, 0.0824], ["Si", 0.9991, 0.5022, 0.0855], ["Si", 0.2491, 0.7498, 0.0842], ["Si", 0.5001, 0.998, 0.0829], ["Si", 0.749, 0.2507, 0.0833], ["Si", 0.4982, 0.501, 0.0826], ["Si", 0.7459, 0.7549, 0.0822], ["Si", 0.1177, 0.3743, 0.0436], ["Si", 0.3796, 0.124, 0.04], ["Si", 0.1325, 0.8781, 0.0413], ["Si", 0.3647, 0.6205, 0.0409], ["Si", 0.6283, 0.3804, 0.0413], ["Si", 0.8649, 0.1206, 0.0389], ["Si", 0.6131, 0.8688, 0.0372], ["Si", 0.8824, 0.6334, 0.0441], ["Si", 0.9705, 0.2772, 0.0022], ["Si", 0.2709, 0.9838, 0.997], ["Si", 0.0238, 0.7368, 0.0009], ["Si", 0.2198, 0.5114, 0.9999], ["Si", 0.5205, 0.2393, 0.9996], ["Si", 0.7119, 0.0168, 0.9951], ["Si", 0.4624, 0.7563, 0.9957], ["Si", 0.7719, 0.5004, 0.0026], ["O", 0.0249, 0.2295, 0.9589], ["O", 0.7484, 0.7142, 0.4585], ["Y", 0.9596, 0.0382, 0.9334], ["O", 0.4845, 0.5636, 0.6277], ["Y", 0.2682, 0.7134, 0.8161], ["O", 0.0527, 0.4353, 0.6127], ["O", 0.7087, 0.0556, 0.6882], ["Pr", 0.9737, 0.4591, 0.5457], ["O", 0.0618, 0.4012, 0.7953], ["O", 0.5982, 0.8424, 0.6444], ["Y", 0.4603, 0.766, 0.5963], ["O", 0.7095, 0.4269, 0.5394], ["O", 0.6589, 0.8011, 0.8734], ["Y", 0.1259, 0.0594, 0.7554], ["Y", 0.8653, 0.9376, 0.6652], ["Pr", 0.1221, 0.5773, 0.9058], ["O", 0.8369, 0.1653, 0.8951], ["O", 0.8985, 0.5801, 0.8921], ["O", 0.7517, 0.2555, 0.755], ["Y", 0.5264, 0.941, 0.7049], ["O", 0.8834, 0.8815, 0.4296], ["Pr", 0.4096, 0.0327, 0.8164], ["O", 0.7377, 0.5654, 0.9594], ["O", 0.2006, 0.0905, 0.5518], ["O", 0.6213, 0.1337, 0.984], ["O", 0.2717, 0.8591, 0.6342], ["O", 0.0827, 0.6855, 0.8429], ["Y", 0.802, 0.768, 0.5819], ["O", 0.3177, 0.6408, 0.5681], ["O", 0.7025, 0.2196, 0.4583], ["O", 0.8716, 0.3725, 0.4336], ["O", 0.1505, 0.2311, 0.7158], ["O", 0.0838, 0.0978, 0.8847], ["O", 0.2899, 0.1841, 0.4676], ["Y", 0.0632, 0.9196, 0.8452], ["O", 0.609, 0.4107, 0.8819], ["O", 0.6498, 0.1033, 0.8176], ["O", 0.4355, 0.9685, 0.5762], ["O", 0.2733, 0.5611, 0.7704], ["O", 0.9916, 0.8635, 0.5481], ["Y", 0.288, 0.4799, 0.6269], ["O", 0.6859, 0.2805, 0.6306], ["Y", 0.7534, 0.3264, 0.6946], ["Y", 0.068, 0.2667, 0.6523], ["O", 0.5187, 0.0184, 0.4684], ["O", 0.141, 0.8528, 0.7726], ["O", 0.4633, 0.311, 0.9615], ["Pr", 0.9878, 0.7475, 0.4875], ["O", 0.0305, 0.0754, 0.6343], ["Y", 0.9871, 0.2293, 0.8408], ["O", 0.6138, 0.7073, 0.5581], ["Y", 0.9625, 0.5931, 0.6587], ["O", 0.9584, 0.0594, 0.8025], ["Y", 0.6146, 0.0865, 0.6174], ["Y", 0.9367, 0.546, 0.8257], ["O", 0.3708, 0.8726, 0.4315], ["Y", 0.8046, 0.7434, 0.9179], ["Y", 0.118, 0.1965, 0.5018], ["Y", 0.6466, 0.6688, 0.6774], ["O", 0.3498, 0.0313, 0.7364], ["O", 0.4575, 0.7238, 0.7105], ["Pr", 0.247, 0.7504, 0.6995], ["O", 0.3694, 0.8738, 0.9804], ["Pr", 0.7941, 0.3841, 0.9103], ["O", 0.7724, 0.5895, 0.6256], ["Y", 0.9483, 0.7776, 0.7498], ["O", 0.211, 0.1553, 0.8083], ["Y", 0.1387, 0.754, 0.5902], ["Y", 0.6649, 0.6019, 0.5052], ["Y", 0.9706, 0.0439, 0.5721], ["Y", 0.7745, 0.0599, 0.7625], ["Y", 0.7281, 0.2375, 0.5216], ["O", 0.4469, 0.8161, 0.8173], ["O", 0.2057, 0.0485, 0.9584], ["O", 0.8277, 0.7455, 0.6953], ["Y", 0.3511, 0.2265, 0.7037], ["O", 0.2522, 0.4528, 0.9548], ["O", 0.7914, 0.9831, 0.5976], ["O", 0.3499, 0.306, 0.8806], ["O", 0.2126, 0.7121, 0.4624], ["Y", 0.7009, 0.0186, 0.8765], ["O", 0.8687, 0.3851, 0.9884], ["Pr", 0.2704, 0.3668, 0.8205], ["O", 0.9291, 0.2149, 0.537], ["O", 0.9714, 0.7952, 0.9586], ["O", 0.2545, 0.8848, 0.8598], ["O", 0.9008, 0.9031, 0.885], ["O", 0.8356, 0.6908, 0.7955], ["O", 0.6472, 0.8962, 0.758], ["O", 0.9493, 0.9715, 0.7243], ["O", 0.1707, 0.6321, 0.6454], ["O", 0.3012, 0.4434, 0.6937], ["O", 0.0308, 0.052, 0.4613], ["O", 0.4294, 0.3193, 0.7633], ["Y", 0.2043, 0.2303, 0.9206], ["O", 0.5692, 0.171, 0.5533], ["Y", 0.1218, 0.4459, 0.7341], ["O", 0.9629, 0.7762, 0.6256], ["Y", 0.2889, 0.0535, 0.6152], ["O", 0.7578, 0.9593, 0.9513], ["O", 0.4511, 0.092, 0.659], ["O", 0.4944, 0.5509, 0.4693], ["O", 0.8506, 0.6451, 0.5326], ["O", 0.0971, 0.6325, 0.5378], ["Y", 0.2595, 0.5616, 0.5081], ["Pr", 0.4344, 0.8267, 0.8967], ["Pr", 0.6359, 0.3413, 0.8105], ["O", 0.8348, 0.3735, 0.8389], ["O", 0.6298, 0.4784, 0.7008], ["O", 0.5724, 0.5513, 0.7922], ["O", 0.3191, 0.588, 0.8727], ["O", 0.0582, 0.6357, 0.7196], ["O", 0.3706, 0.3834, 0.4342], ["O", 0.0969, 0.372, 0.8806], ["Y", 0.6333, 0.741, 0.8051], ["O", 0.263, 0.2595, 0.6358], ["O", 0.0115, 0.5369, 0.4652], ["Y", 0.4429, 0.4547, 0.9145], ["O", 0.1203, 0.6237, 0.9852], ["Y", 0.4535, 0.5142, 0.7391], ["Y", 0.6393, 0.4576, 0.6034], ["Y", 0.4191, 0.0818, 0.5202], ["O", 0.9471, 0.3987, 0.6909], ["O", 0.4902, 0.6845, 0.953], ["O", 0.1639, 0.3871, 0.5193], ["O", 0.4991, 0.0145, 0.8817]]}, "structure_after_r2scan": {"lattice_angstrom": [[10.88, 0.0, 0.0], [0.0, 10.88, 0.0], [0.0, 0.0, 32.494]], "sites_fractional": [["Si", 0.9829, 0.9964, 0.4178], ["Si", 0.2961, 0.2568, 0.4224], ["Si", 0.9786, 0.4756, 0.4213], ["Si", 0.2642, 0.7719, 0.4194], ["Si", 0.4817, 0.9718, 0.4223], ["Si", 0.7642, 0.2754, 0.4167], ["Si", 0.4729, 0.4918, 0.4222], ["Si", 0.7832, 0.7729, 0.4146], ["Si", 0.1287, 0.3625, 0.3834], ["Si", 0.3901, 0.1211, 0.3773], ["Si", 0.126, 0.8837, 0.3777], ["Si", 0.3694, 0.6276, 0.3778], ["Si", 0.6217, 0.3875, 0.3789], ["Si", 0.8697, 0.13, 0.3762], ["Si", 0.6258, 0.8735, 0.3788], ["Si", 0.8854, 0.6232, 0.3756], ["Si", 0.003, 0.2501, 0.3359], ["Si", 0.2536, 0.0046, 0.3353], ["Si", 0.0065, 0.7533, 0.3346], ["Si", 0.2458, 0.4956, 0.3372], ["Si", 0.5059, 0.2538, 0.3353], ["Si", 0.7471, 0.0002, 0.3352], ["Si", 0.5006, 0.7482, 0.3357], ["Si", 0.7502, 0.5039, 0.335], ["Si", 0.125, 0.125, 0.293], ["Si", 0.375, 0.375, 0.293], ["Si", 0.125, 0.625, 0.293], ["Si", 0.375, 0.875, 0.293], ["Si", 0.625, 0.125, 0.293], ["Si", 0.875, 0.375, 0.293], ["Si", 0.625, 0.625, 0.293], ["Si", 0.875, 0.875, 0.293], ["Si", 0.0, 0.0, 0.2511], ["Si", 0.25, 0.25, 0.2511], ["Si", 0.0, 0.5, 0.2511], ["Si", 0.25, 0.75, 0.2511], ["Si", 0.5, 0.0, 0.2511], ["Si", 0.75, 0.25, 0.2511], ["Si", 0.5, 0.5, 0.2511], ["Si", 0.75, 0.75, 0.2511], ["Si", 0.125, 0.375, 0.2093], ["Si", 0.375, 0.125, 0.2093], ["Si", 0.125, 0.875, 0.2093], ["Si", 0.375, 0.625, 0.2093], ["Si", 0.625, 0.375, 0.2093], ["Si", 0.875, 0.125, 0.2093], ["Si", 0.625, 0.875, 0.2093], ["Si", 0.875, 0.625, 0.2093], ["Si", 0.0, 0.25, 0.1674], ["Si", 0.25, 0.0, 0.1674], ["Si", 0.0, 0.75, 0.1674], ["Si", 0.25, 0.5, 0.1674], ["Si", 0.5, 0.25, 0.1674], ["Si", 0.75, 0.0, 0.1674], ["Si", 0.5, 0.75, 0.1674], ["Si", 0.75, 0.5, 0.1674], ["Si", 0.125, 0.125, 0.1256], ["Si", 0.375, 0.375, 0.1256], ["Si", 0.125, 0.625, 0.1256], ["Si", 0.375, 0.875, 0.1256], ["Si", 0.625, 0.125, 0.1256], ["Si", 0.875, 0.375, 0.1256], ["Si", 0.625, 0.625, 0.1256], ["Si", 0.875, 0.875, 0.1256], ["Si", 0.9986, 0.0005, 0.0817], ["Si", 0.2503, 0.248, 0.0825], ["Si", 0.9988, 0.5023, 0.0852], ["Si", 0.2496, 0.7486, 0.0839], ["Si", 0.4989, 0.9991, 0.0831], ["Si", 0.748, 0.2511, 0.0829], ["Si", 0.4982, 0.5008, 0.0822], ["Si", 0.7465, 0.7539, 0.0821], ["Si", 0.1174, 0.374, 0.0431], ["Si", 0.3761, 0.1228, 0.0401], ["Si", 0.1307, 0.8755, 0.0411], ["Si", 0.3665, 0.6211, 0.0397], ["Si", 0.6251, 0.3784, 0.0401], ["Si", 0.865, 0.1199, 0.0387], ["Si", 0.6141, 0.871, 0.0379], ["Si", 0.88, 0.6308, 0.0429], ["Si", 0.97, 0.2753, 0.0018], ["Si", 0.2684, 0.982, 0.9971], ["Si", 0.0232, 0.734, 0.0003], ["Si", 0.219, 0.5111, 0.9993], ["Si", 0.516, 0.2346, 0.999], ["Si", 0.712, 0.0177, 0.9953], ["Si", 0.4651, 0.7631, 0.996], ["Si", 0.7705, 0.4956, 0.0016], ["O", 0.0239, 0.2271, 0.9582], ["O", 0.7585, 0.7116, 0.4592], ["Y", 0.9606, 0.0344, 0.9339], ["O", 0.4887, 0.558, 0.6252], ["Y", 0.2707, 0.7026, 0.8153], ["O", 0.0496, 0.4314, 0.6116], ["O", 0.7121, 0.0507, 0.6874], ["Pr", 0.9748, 0.4538, 0.5444], ["O", 0.0619, 0.3868, 0.7937], ["O", 0.5991, 0.835, 0.6436], ["Y", 0.4645, 0.7608, 0.5941], ["O", 0.7165, 0.422, 0.5392], ["O", 0.6626, 0.7938, 0.8719], ["Y", 0.1313, 0.0489, 0.7533], ["Y", 0.8685, 0.9323, 0.6639], ["Pr", 0.1253, 0.5693, 0.9052], ["O", 0.8386, 0.1648, 0.8939], ["O", 0.9016, 0.5755, 0.8914], ["O", 0.7517, 0.2481, 0.7539], ["Y", 0.5305, 0.9354, 0.7029], ["O", 0.8885, 0.8783, 0.4298], ["Pr", 0.4133, 0.0142, 0.8152], ["O", 0.7367, 0.5572, 0.9574], ["O", 0.1996, 0.0852, 0.5511], ["O", 0.6179, 0.1307, 0.9831], ["O", 0.271, 0.8584, 0.6341], ["O", 0.087, 0.6785, 0.8418], ["Y", 0.8065, 0.7637, 0.5808], ["O", 0.3204, 0.639, 0.5664], ["O", 0.7022, 0.2207, 0.4577], ["O", 0.8701, 0.3744, 0.4335], ["O", 0.1557, 0.2226, 0.7144], ["O", 0.0852, 0.095, 0.884], ["O", 0.2938, 0.1833, 0.467], ["Y", 0.0684, 0.9207, 0.8458], ["O", 0.6081, 0.3982, 0.881], ["O", 0.6527, 0.0985, 0.817], ["O", 0.4372, 0.9637, 0.5745], ["O", 0.2769, 0.5398, 0.7726], ["O", 0.992, 0.859, 0.5474], ["Y", 0.2937, 0.477, 0.6257], ["O", 0.6933, 0.2722, 0.6288], ["Y", 0.7564, 0.3169, 0.6935], ["Y", 0.071, 0.2619, 0.6504], ["O", 0.5234, 0.0147, 0.4678], ["O", 0.1514, 0.8406, 0.7662], ["O", 0.4521, 0.2982, 0.96], ["Pr", 0.9864, 0.7421, 0.4867], ["O", 0.0292, 0.0718, 0.6332], ["Y", 0.98, 0.2237, 0.8415], ["O", 0.6186, 0.7092, 0.5562], ["Y", 0.9662, 0.5851, 0.6571], ["O", 0.9649, 0.0526, 0.8014], ["Y", 0.6192, 0.0816, 0.6154], ["Y", 0.9416, 0.5392, 0.8251], ["O", 0.3704, 0.8724, 0.432], ["Y", 0.8064, 0.7376, 0.9179], ["Y", 0.121, 0.1946, 0.5006], ["Y", 0.648, 0.6602, 0.6761], ["O", 0.3541, 0.0214, 0.7328], ["O", 0.4586, 0.7131, 0.7098], ["Pr", 0.2493, 0.7489, 0.6984], ["O", 0.3683, 0.8753, 0.9796], ["Pr", 0.7969, 0.3835, 0.9092], ["O", 0.7747, 0.5842, 0.6246], ["Y", 0.9522, 0.7695, 0.7477], ["O", 0.2229, 0.1354, 0.8061], ["Y", 0.1418, 0.7503, 0.5891], ["Y", 0.669, 0.5983, 0.5044], ["Y", 0.9744, 0.041, 0.5704], ["Y", 0.777, 0.0537, 0.7617], ["Y", 0.7307, 0.2331, 0.5205], ["O", 0.4523, 0.7989, 0.816], ["O", 0.1998, 0.0453, 0.9585], ["O", 0.8284, 0.7391, 0.6944], ["Y", 0.3556, 0.219, 0.7023], ["O", 0.251, 0.4499, 0.9542], ["O", 0.7943, 0.9787, 0.5962], ["O", 0.3444, 0.3067, 0.8794], ["O", 0.2073, 0.7161, 0.4621], ["Y", 0.7005, 0.0141, 0.8771], ["O", 0.8669, 0.3807, 0.9865], ["Pr", 0.2689, 0.3448, 0.8165], ["O", 0.9325, 0.2154, 0.5364], ["O", 0.9702, 0.7941, 0.9581], ["O", 0.2613, 0.8816, 0.855], ["O", 0.9035, 0.9, 0.8845], ["O", 0.8419, 0.6837, 0.794], ["O", 0.6486, 0.8909, 0.7571], ["O", 0.9518, 0.9645, 0.7232], ["O", 0.1751, 0.6264, 0.6436], ["O", 0.304, 0.4365, 0.6927], ["O", 0.032, 0.0512, 0.461], ["O", 0.4327, 0.3095, 0.7631], ["Y", 0.2042, 0.2286, 0.9214], ["O", 0.5693, 0.1695, 0.5523], ["Y", 0.1239, 0.4373, 0.733], ["O", 0.9661, 0.7701, 0.6252], ["Y", 0.2938, 0.05, 0.6136], ["O", 0.7599, 0.9616, 0.9512], ["O", 0.4569, 0.0887, 0.6571], ["O", 0.5018, 0.5487, 0.4677], ["O", 0.8536, 0.6379, 0.5326], ["O", 0.0982, 0.6288, 0.5379], ["Y", 0.2548, 0.559, 0.5061], ["Pr", 0.4418, 0.8103, 0.894], ["Pr", 0.6365, 0.3319, 0.8102], ["O", 0.8339, 0.3708, 0.8374], ["O", 0.629, 0.4668, 0.697], ["O", 0.5819, 0.5412, 0.7894], ["O", 0.3271, 0.5994, 0.8763], ["O", 0.0618, 0.6263, 0.7183], ["O", 0.3704, 0.3844, 0.4337], ["O", 0.0913, 0.3688, 0.8798], ["Y", 0.6395, 0.7317, 0.8036], ["O", 0.266, 0.2544, 0.6343], ["O", 0.0183, 0.5316, 0.4655], ["Y", 0.4423, 0.4453, 0.9132], ["O", 0.119, 0.6218, 0.983], ["Y", 0.4556, 0.5051, 0.7385], ["Y", 0.6449, 0.4491, 0.6029], ["Y", 0.4217, 0.0782, 0.5184], ["O", 0.9503, 0.3909, 0.6899], ["O", 0.5056, 0.6977, 0.9535], ["O", 0.1672, 0.3831, 0.5193], ["O", 0.5014, 0.005, 0.8806]]}, "definitions": "The barrier for holes is the channel's valence edge less the insulator's, and that for electrons is the insulator's conduction edge less the channel's. By our own rule, the glass's valence edge passes over one filled level for every 20 anions, which in oxides usually puts it 0.2 to 0.7 eV under the highest, and with nitrogen can put it further. Its conduction edge passes over up to as many empty levels that are spread over fewer than ten atoms.", "run_times": ["r²SCAN and HSE06 on the channel's crystal in our DFT code (8 atoms): 26 s on 16 vCPUs (Intel Xeon).", "melt, quench and vibrations of the glass with PET-MAD, 6 runs (100 atoms): 2,038 to 2,684 s each on 4 vCPUs (AMD EPYC).", "r²SCAN relaxation of the glass in our DFT code, 6 runs (100 atoms): 202 to 702 s each on 16 vCPUs (AMD EPYC).", "levels of the glass in our DFT code, once with HSE06 and twice with dielectric-dependent PBE0, 6 runs (100 atoms): 234 to 413 s each on 16 vCPUs (AMD EPYC, Intel Xeon).", "melt and quench of the insulator on the channel with PET-MAD, 10 runs (214 atoms): 540 to 1,103 s each on 16 vCPUs (AMD EPYC, Intel Xeon).", "r²SCAN relaxation of the stack in our DFT code, 10 runs (214 atoms): 130 to 436 s each on 16 vCPUs (AMD EPYC, Intel Xeon)."]}